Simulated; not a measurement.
{"material": "amorphous Si₀.₆Sc₀.₄O₁.₈ on GaN", "family": "amorphous insulators on GaN and silicon carbide", "design": {"channel": "GaN", "host": "Si", "guest": "Sc", "share": 0.4, "nitrogen": 0}, "what": "one periodic stack of amorphous Si₀.₆Sc₀.₄O₁.₈ and GaN(0001), with two interfaces", "formula": "Ga120Sc16H18N120O81Si24", "method": "Quenched from the melt with the learned potential PET-MAD, and partly relaxed in r²SCAN with the channel's inner planes held. The barriers use this stack's line-up, HSE06 edges for the channel, and dielectric-dependent PBE0 edges for the vibrating glass. The channel is two mirrored halves, whose backs are capped with hydrogen and face each other across a gap.", "check_against_measurements": {"summary": "Barriers for holes were compared with 18 photoemission values from three groups, mostly of simple oxides on GaN. A change of insulator within one group's values was 0.63 eV off, against 1.03 eV for predicting no change, but among the metal oxides alone it was hardly better than predicting no change. Barriers for electrons failed the same check (1.6 eV off, no better than no change), and oxynitrides, the interface's own dipole and the other properties are unchecked.", "properties": {"barrier for holes": {"bar": "missed, with an error in a change of 0.63 eV, where 0.5 was allowed and predicting no change gives 1.03", "least_change_taken_as_resolved": "0.65 eV"}}, "failed": {"barrier for electrons": "an error in a change of 1.63 eV, against a bar of 0.50 and 1.60 for predicting no change"}}, "known_limit": "Against 12 measured cases on GaN and SiC, ten of this method's conduction edges were within about 0.8 eV, as often high as low. MgO's was about 3 eV too low, and that of an oxide of Al and Ti 1.5 eV too high. So a change in the barrier for electrons between insulators was no better than predicting none.", "caveats": ["By our own rule, a cell is partly crystallised if its cations' strongest Bragg peak is over half a perfect crystal's. Glassy ones have 0.15 to 0.4 of it, and some lie between.", "The hybrid's gaps of these glasses can miss those of real films by about 2 eV either way. Silica's is 9.9 eV against a measured 8.9 (Afanas'ev and Stesmans, 2000), and MgO's barriers on GaN are 2.3 eV for holes and 0.1 for electrons, against a measured 1.2 and 2.8 (Supardan and colleagues, 2019)."], "against_photoemission": "This very pair wasn't compared. In the check's SiO₂ on GaN, the barrier for holes is within 0.1 eV of the median of 2 series of measurements (whose values span 1.2 eV). This design may miss by another amount.", "quench_ps": 13.8, "partly_crystallised": false, "strongest_bragg_peak_of_the_cations": 0.182, "barriers_ev": {"electrons": 3.048, "holes": 1.651}, "r2scan_gap_at_one_k_point_ev": 2.356, "largest_force_left_ev_angstrom": 0.083, "structure_from_learned_potential": {"lattice_angstrom": [[9.567, 5.524, 0.0], [-9.567, 5.524, 0.0], [0.0, 0.0, 45.179]], "sites_fractional": [["Ga", 0.9944, 0.492, 0.6222], ["Ga", 0.1612, 0.8295, 0.6189], ["Ga", 0.997, 0.995, 0.6212], ["Ga", 0.1645, 0.3277, 0.6201], ["Ga", 0.3269, 0.664, 0.6165], ["Ga", 0.3336, 0.1596, 0.6203], ["Ga", 0.493, 0.499, 0.6205], ["Ga", 0.6653, 0.8328, 0.6209], ["Ga", 0.4919, 0.9933, 0.6218], ["Ga", 0.6588, 0.331, 0.6219], ["Ga", 0.8234, 0.661, 0.6208], ["Ga", 0.8289, 0.1655, 0.621], ["N", 0.1559, 0.6607, 0.6063], ["N", 0.3283, 0.9894, 0.6049], ["N", 0.165, 0.1611, 0.6074], ["N", 0.3277, 0.4953, 0.6052], ["N", 0.4981, 0.8307, 0.6063], ["N", 0.495, 0.3342, 0.6068], ["N", 0.6582, 0.6645, 0.606], ["N", 0.8325, 0.9997, 0.6076], ["N", 0.6589, 0.1625, 0.608], ["N", 0.8306, 0.4963, 0.6077], ["N", 0.9931, 0.8278, 0.6067], ["N", 0.9983, 0.3299, 0.6069], ["Ga", 0.1642, 0.6656, 0.563], ["Ga", 0.3333, 0.9986, 0.5627], ["Ga", 0.1667, 0.1659, 0.5638], ["Ga", 0.3331, 0.4988, 0.5627], ["Ga", 0.5006, 0.8339, 0.5633], ["Ga", 0.4997, 0.3338, 0.5637], ["Ga", 0.6653, 0.6664, 0.5633], ["Ga", 0.8336, 0.0002, 0.5638], ["Ga", 0.6651, 0.1662, 0.5642], ["Ga", 0.8333, 0.4996, 0.5641], ["Ga", 0.9989, 0.8327, 0.5635], ["Ga", 0.0001, 0.3334, 0.5636], ["N", 0.0, 0.5, 0.5494], ["N", 0.1667, 0.8333, 0.5494], ["N", 0.0, 0.0, 0.5494], ["N", 0.1667, 0.3333, 0.5494], ["N", 0.3333, 0.6667, 0.5494], ["N", 0.3333, 0.1667, 0.5494], ["N", 0.5, 0.5, 0.5494], ["N", 0.6667, 0.8333, 0.5494], ["N", 0.5, 0.0, 0.5494], ["N", 0.6667, 0.3333, 0.5494], ["N", 0.8333, 0.6667, 0.5494], ["N", 0.8333, 0.1667, 0.5494], ["Ga", 0.0, 0.5, 0.5061], ["Ga", 0.1667, 0.8333, 0.5061], ["Ga", 0.0, 0.0, 0.5061], ["Ga", 0.1667, 0.3333, 0.5061], ["Ga", 0.3333, 0.6667, 0.5061], ["Ga", 0.3333, 0.1667, 0.5061], ["Ga", 0.5, 0.5, 0.5061], ["Ga", 0.6667, 0.8333, 0.5061], ["Ga", 0.5, 0.0, 0.5061], ["Ga", 0.6667, 0.3333, 0.5061], ["Ga", 0.8333, 0.6667, 0.5061], ["Ga", 0.8333, 0.1667, 0.5061], ["N", 0.1667, 0.6667, 0.4919], ["N", 0.3333, 1.0, 0.4919], ["N", 0.1667, 0.1667, 0.4919], ["N", 0.3333, 0.5, 0.4919], ["N", 0.5, 0.8333, 0.4919], ["N", 0.5, 0.3333, 0.4919], ["N", 0.6667, 0.6667, 0.4919], ["N", 0.8333, 1.0, 0.4919], ["N", 0.6667, 0.1667, 0.4919], ["N", 0.8333, 0.5, 0.4919], ["N", 0.0, 0.8333, 0.4919], ["N", 1.0, 0.3333, 0.4919], ["Ga", 0.1667, 0.6667, 0.4486], ["Ga", 0.3333, 1.0, 0.4486], ["Ga", 0.1667, 0.1667, 0.4486], ["Ga", 0.3333, 0.5, 0.4486], ["Ga", 0.5, 0.8333, 0.4486], ["Ga", 0.5, 0.3333, 0.4486], ["Ga", 0.6667, 0.6667, 0.4486], ["Ga", 0.8333, 1.0, 0.4486], ["Ga", 0.6667, 0.1667, 0.4486], ["Ga", 0.8333, 0.5, 0.4486], ["Ga", 0.0, 0.8333, 0.4486], ["Ga", 1.0, 0.3333, 0.4486], ["N", 0.0, 0.5, 0.4344], ["N", 0.1667, 0.8333, 0.4344], ["N", 0.0, 0.0, 0.4344], ["N", 0.1667, 0.3333, 0.4344], ["N", 0.3333, 0.6667, 0.4344], ["N", 0.3333, 0.1667, 0.4344], ["N", 0.5, 0.5, 0.4344], ["N", 0.6667, 0.8333, 0.4344], ["N", 0.5, 0.0, 0.4344], ["N", 0.6667, 0.3333, 0.4344], ["N", 0.8333, 0.6667, 0.4344], ["N", 0.8333, 0.1667, 0.4344], ["Ga", 0.0, 0.5, 0.3911], ["Ga", 0.1667, 0.8333, 0.3911], ["Ga", 0.0, 0.0, 0.3911], ["Ga", 0.1667, 0.3333, 0.3911], ["Ga", 0.3333, 0.6667, 0.3911], ["Ga", 0.3333, 0.1667, 0.3911], ["Ga", 0.5, 0.5, 0.3911], ["Ga", 0.6667, 0.8333, 0.3911], ["Ga", 0.5, 0.0, 0.3911], ["Ga", 0.6667, 0.3333, 0.3911], ["Ga", 0.8333, 0.6667, 0.3911], ["Ga", 0.8333, 0.1667, 0.3911], ["N", 0.1667, 0.6667, 0.3769], ["N", 0.3333, 1.0, 0.3769], ["N", 0.1667, 0.1667, 0.3769], ["N", 0.3333, 0.5, 0.3769], ["N", 0.5, 0.8333, 0.3769], ["N", 0.5, 0.3333, 0.3769], ["N", 0.6667, 0.6667, 0.3769], ["N", 0.8333, 1.0, 0.3769], ["N", 0.6667, 0.1667, 0.3769], ["N", 0.8333, 0.5, 0.3769], ["N", 0.0, 0.8333, 0.3769], ["N", 1.0, 0.3333, 0.3769], ["H", 0.3333, 1.0, 0.3543], ["H", 0.1667, 0.1667, 0.3543], ["H", 0.3333, 0.5, 0.3543], ["H", 0.5, 0.8333, 0.3543], ["H", 0.6667, 0.6667, 0.3543], ["H", 0.6667, 0.1667, 0.3543], ["H", 0.8333, 0.5, 0.3543], ["H", 0.0, 0.8333, 0.3543], ["H", 1.0, 0.3333, 0.3543], ["Ga", 0.9981, 0.4934, 0.0006], ["Ga", 0.1668, 0.8311, 0.007], ["Ga", 0.9995, 0.9987, 0.9984], ["Ga", 0.1639, 0.331, 0.001], ["Ga", 0.3361, 0.6653, 0.0003], ["Ga", 0.3341, 0.1629, 0.9973], ["Ga", 0.4966, 0.4952, 0.0008], ["Ga", 0.6729, 0.8291, 0.998], ["Ga", 0.4998, 0.9965, 0.001], ["Ga", 0.6644, 0.3293, 0.0015], ["Ga", 0.8305, 0.6578, 0.998], ["Ga", 0.8251, 0.156, 0.9982], ["N", 0.1671, 0.664, 0.0148], ["N", 0.3313, 0.9986, 0.0152], ["N", 0.1681, 0.1648, 0.0131], ["N", 0.3305, 0.4975, 0.0151], ["N", 0.5046, 0.8292, 0.0133], ["N", 0.4959, 0.3279, 0.0143], ["N", 0.6683, 0.6624, 0.0134], ["N", 0.8342, 0.9959, 0.0141], ["N", 0.6649, 0.1637, 0.0147], ["N", 0.8343, 0.4972, 0.0143], ["N", 0.9961, 0.8274, 0.0128], ["N", 0.9926, 0.3235, 0.0141], ["Ga", 0.1669, 0.665, 0.0584], ["Ga", 0.3346, 0.002, 0.0583], ["Ga", 0.1674, 0.1665, 0.0567], ["Ga", 0.333, 0.4994, 0.0577], ["Ga", 0.5014, 0.8326, 0.0569], ["Ga", 0.4989, 0.3323, 0.0573], ["Ga", 0.6671, 0.6668, 0.0568], ["Ga", 0.8334, 0.9999, 0.0569], ["Ga", 0.6675, 0.1667, 0.0575], ["Ga", 0.8335, 0.5001, 0.0574], ["Ga", 0.9975, 0.8327, 0.0575], ["Ga", 0.9983, 0.3309, 0.0572], ["N", 0.0, 0.5, 0.0717], ["N", 0.1667, 0.8333, 0.0717], ["N", 0.0, 0.0, 0.0717], ["N", 0.1667, 0.3333, 0.0717], ["N", 0.3333, 0.6667, 0.0717], ["N", 0.3333, 0.1667, 0.0717], ["N", 0.5, 0.5, 0.0717], ["N", 0.6667, 0.8333, 0.0717], ["N", 0.5, 0.0, 0.0717], ["N", 0.6667, 0.3333, 0.0717], ["N", 0.8333, 0.6667, 0.0717], ["N", 0.8333, 0.1667, 0.0717], ["Ga", 0.0, 0.5, 0.115], ["Ga", 0.1667, 0.8333, 0.115], ["Ga", 0.0, 0.0, 0.115], ["Ga", 0.1667, 0.3333, 0.115], ["Ga", 0.3333, 0.6667, 0.115], ["Ga", 0.3333, 0.1667, 0.115], ["Ga", 0.5, 0.5, 0.115], ["Ga", 0.6667, 0.8333, 0.115], ["Ga", 0.5, 0.0, 0.115], ["Ga", 0.6667, 0.3333, 0.115], ["Ga", 0.8333, 0.6667, 0.115], ["Ga", 0.8333, 0.1667, 0.115], ["N", 0.1667, 0.6667, 0.1291], ["N", 0.3333, 1.0, 0.1291], ["N", 0.1667, 0.1667, 0.1291], ["N", 0.3333, 0.5, 0.1291], ["N", 0.5, 0.8333, 0.1291], ["N", 0.5, 0.3333, 0.1291], ["N", 0.6667, 0.6667, 0.1291], ["N", 0.8333, 1.0, 0.1291], ["N", 0.6667, 0.1667, 0.1291], ["N", 0.8333, 0.5, 0.1291], ["N", 0.0, 0.8333, 0.1291], ["N", 1.0, 0.3333, 0.1291], ["Ga", 0.1667, 0.6667, 0.1725], ["Ga", 0.3333, 1.0, 0.1725], ["Ga", 0.1667, 0.1667, 0.1725], ["Ga", 0.3333, 0.5, 0.1725], ["Ga", 0.5, 0.8333, 0.1725], ["Ga", 0.5, 0.3333, 0.1725], ["Ga", 0.6667, 0.6667, 0.1725], ["Ga", 0.8333, 1.0, 0.1725], ["Ga", 0.6667, 0.1667, 0.1725], ["Ga", 0.8333, 0.5, 0.1725], ["Ga", 0.0, 0.8333, 0.1725], ["Ga", 1.0, 0.3333, 0.1725], ["N", 0.0, 0.5, 0.1866], ["N", 0.1667, 0.8333, 0.1866], ["N", 0.0, 0.0, 0.1866], ["N", 0.1667, 0.3333, 0.1866], ["N", 0.3333, 0.6667, 0.1866], ["N", 0.3333, 0.1667, 0.1866], ["N", 0.5, 0.5, 0.1866], ["N", 0.6667, 0.8333, 0.1866], ["N", 0.5, 0.0, 0.1866], ["N", 0.6667, 0.3333, 0.1866], ["N", 0.8333, 0.6667, 0.1866], ["N", 0.8333, 0.1667, 0.1866], ["Ga", 0.0, 0.5, 0.2299], ["Ga", 0.1667, 0.8333, 0.2299], ["Ga", 0.0, 0.0, 0.2299], ["Ga", 0.1667, 0.3333, 0.2299], ["Ga", 0.3333, 0.6667, 0.2299], ["Ga", 0.3333, 0.1667, 0.2299], ["Ga", 0.5, 0.5, 0.2299], ["Ga", 0.6667, 0.8333, 0.2299], ["Ga", 0.5, 0.0, 0.2299], ["Ga", 0.6667, 0.3333, 0.2299], ["Ga", 0.8333, 0.6667, 0.2299], ["Ga", 0.8333, 0.1667, 0.2299], ["N", 0.1667, 0.6667, 0.2441], ["N", 0.3333, 1.0, 0.2441], ["N", 0.1667, 0.1667, 0.2441], ["N", 0.3333, 0.5, 0.2441], ["N", 0.5, 0.8333, 0.2441], ["N", 0.5, 0.3333, 0.2441], ["N", 0.6667, 0.6667, 0.2441], ["N", 0.8333, 1.0, 0.2441], ["N", 0.6667, 0.1667, 0.2441], ["N", 0.8333, 0.5, 0.2441], ["N", 0.0, 0.8333, 0.2441], ["N", 1.0, 0.3333, 0.2441], ["H", 0.3333, 1.0, 0.2667], ["H", 0.1667, 0.1667, 0.2667], ["H", 0.3333, 0.5, 0.2667], ["H", 0.5, 0.8333, 0.2667], ["H", 0.6667, 0.6667, 0.2667], ["H", 0.6667, 0.1667, 0.2667], ["H", 0.8333, 0.5, 0.2667], ["H", 0.0, 0.8333, 0.2667], ["H", 1.0, 0.3333, 0.2667], ["Sc", 0.9077, 0.8512, 0.9242], ["Si", 0.9117, 0.8142, 0.7308], ["O", 0.5663, 0.3448, 0.7603], ["O", 0.7423, 0.7045, 0.732], ["Sc", 0.1792, 0.1757, 0.9346], ["Si", 0.0706, 0.6873, 0.7609], ["O", 0.162, 0.3504, 0.9595], ["O", 0.5202, 0.2056, 0.708], ["O", 0.773, 0.1093, 0.9591], ["Si", 0.3042, 0.5045, 0.6717], ["O", 0.8533, 0.2287, 0.8935], ["Si", 0.7661, 0.3102, 0.8924], ["O", 0.8361, 0.9029, 0.8091], ["O", 0.3601, 0.6758, 0.814], ["O", 0.3335, 0.1551, 0.9563], ["O", 0.7595, 0.3208, 0.7948], ["O", 0.3177, 0.793, 0.7109], ["O", 0.8291, 0.6351, 0.956], ["Si", 0.2066, 0.8836, 0.8312], ["O", 0.9219, 0.0711, 0.8576], ["Sc", 0.3837, 0.0342, 0.6909], ["O", 0.5734, 0.3785, 0.8197], ["O", 0.4794, 0.6187, 0.909], ["O", 0.4239, 0.458, 0.8579], ["O", 0.7805, 0.6709, 0.6589], ["O", 0.6153, 0.9968, 0.7104], ["O", 0.0811, 0.8779, 0.8134], ["O", 0.2849, 0.628, 0.6561], ["O", 0.0161, 0.5895, 0.7894], ["Si", 0.8189, 0.2102, 0.7861], ["O", 0.8333, 0.1872, 0.661], ["O", 0.5908, 0.6287, 0.8199], ["O", 0.9943, 0.4689, 0.6652], ["O", 0.1939, 0.0252, 0.7019], ["Sc", 0.2548, 0.4298, 0.8842], ["O", 0.8131, 0.4022, 0.8619], ["O", 0.8319, 0.454, 0.9148], ["O", 0.373, 0.6994, 0.8715], ["O", 0.9752, 0.3085, 0.7747], ["Si", 0.7195, 0.9732, 0.9383], ["O", 0.801, 0.1261, 0.8162], ["O", 0.8785, 0.6299, 0.8371], ["Sc", 0.1115, 0.4103, 0.7432], ["O", 0.3744, 0.1228, 0.656], ["O", 0.4686, 0.9856, 0.9625], ["Si", 0.8007, 0.9919, 0.8321], ["O", 0.1911, 0.5261, 0.9133], ["O", 0.664, 0.3461, 0.9614], ["O", 0.3676, 0.4118, 0.7991], ["O", 0.2962, 0.5921, 0.755], ["Si", 0.3779, 0.6984, 0.727], ["Sc", 0.9705, 0.5122, 0.8301], ["Sc", 0.3857, 0.7501, 0.9166], ["O", 0.1435, 0.4866, 0.8485], ["O", 0.0157, 0.0009, 0.9585], ["Sc", 0.0799, 0.145, 0.7075], ["O", 0.9424, 0.9707, 0.7275], ["O", 0.4614, 0.5266, 0.6628], ["O", 0.9726, 0.7665, 0.7585], ["O", 0.1713, 0.7215, 0.8397], ["Si", 0.6627, 0.3904, 0.7901], ["O", 0.9986, 0.2848, 0.7068], ["O", 0.223, 0.8237, 0.7635], ["Si", 0.7391, 0.4787, 0.94], ["O", 0.1493, 0.8225, 0.6618], ["O", 0.0167, 0.9863, 0.6621], ["Si", 0.2691, 0.6478, 0.843], ["O", 0.2591, 0.5341, 0.7046], ["O", 0.9757, 0.775, 0.7017], ["O", 0.7279, 0.0928, 0.7614], ["O", 0.1188, 0.9985, 0.91], ["O", 0.7949, 0.3359, 0.7046], ["O", 0.1973, 0.2806, 0.7374], ["Si", 0.328, 0.9814, 0.7755], ["Sc", 0.5832, 0.7081, 0.8661], ["O", 0.0924, 0.2351, 0.8981], ["Si", 0.4842, 0.4608, 0.8254], ["Sc", 0.354, 0.2974, 0.7625], ["Si", 0.9029, 0.315, 0.6839], ["O", 0.6565, 0.8908, 0.849], ["O", 0.0118, 0.7486, 0.8991], ["Sc", 0.4559, 0.0891, 0.9312], ["O", 0.7642, 0.7367, 0.8877], ["O", 0.5038, 0.7319, 0.7009], ["Sc", 0.8854, 0.758, 0.8047], ["O", 0.512, 0.8138, 0.7527], ["O", 0.4835, 0.9409, 0.6623], ["Si", 0.6461, 0.5279, 0.7456], ["O", 0.4929, 0.5124, 0.9615], ["O", 0.2899, 0.101, 0.7695], ["O", 0.3463, 0.3539, 0.9152], ["O", 0.2934, 0.8885, 0.9138], ["Si", 0.1625, 0.4946, 0.948], ["O", 0.5006, 0.5273, 0.7493], ["O", 0.578, 0.914, 0.9191], ["Si", 0.0811, 0.9046, 0.6803], ["Si", 0.4864, 0.4936, 0.9266], ["Si", 0.6539, 0.3392, 0.6954], ["Sc", 0.8313, 0.6026, 0.8794], ["Si", 0.5683, 0.8858, 0.683], ["O", 0.0267, 0.4937, 0.961], ["Si", 0.9295, 0.1388, 0.8894], ["O", 0.2269, 0.9521, 0.8635], ["O", 0.059, 0.5917, 0.7318], ["O", 0.6072, 0.2096, 0.902], ["Si", 0.5835, 0.9834, 0.7462], ["O", 0.3475, 0.9643, 0.811], ["O", 0.1948, 0.3453, 0.6612], ["Sc", 0.4589, 0.6387, 0.7844], ["O", 0.7155, 0.8435, 0.9573], ["O", 0.6717, 0.8544, 0.6626], ["O", 0.6281, 0.4884, 0.917], ["O", 0.305, 0.6416, 0.9598], ["Sc", 0.6501, 0.6537, 0.6864], ["O", 0.8503, 0.0078, 0.9138], ["O", 0.4706, 0.0263, 0.7565], ["O", 0.6608, 0.4799, 0.711], ["Sc", 0.1418, 0.6521, 0.6902], ["O", 0.7453, 0.5563, 0.7769], ["O", 0.6604, 0.3668, 0.6607], ["Si", 0.1653, 0.8913, 0.8962]]}, "structure_after_r2scan": {"lattice_angstrom": [[9.567, 5.524, 0.0], [-9.567, 5.524, 0.0], [0.0, 0.0, 45.179]], "sites_fractional": [["Ga", 0.9975, 0.4956, 0.6224], ["Ga", 0.1621, 0.8311, 0.6181], ["Ga", 0.9998, 0.9981, 0.6212], ["Ga", 0.1688, 0.3317, 0.621], ["Ga", 0.331, 0.6699, 0.6171], ["Ga", 0.3407, 0.1611, 0.6204], ["Ga", 0.4957, 0.5031, 0.6207], ["Ga", 0.6667, 0.8385, 0.6212], ["Ga", 0.4908, 0.0062, 0.6242], ["Ga", 0.6607, 0.3343, 0.6228], ["Ga", 0.8268, 0.6649, 0.6216], ["Ga", 0.8314, 0.1699, 0.6215], ["N", 0.1586, 0.6628, 0.6064], ["N", 0.326, 0.9901, 0.6039], ["N", 0.1706, 0.1651, 0.6083], ["N", 0.3304, 0.4996, 0.6057], ["N", 0.5002, 0.8382, 0.6071], ["N", 0.4982, 0.3384, 0.6069], ["N", 0.6613, 0.6689, 0.6068], ["N", 0.8357, 0.0042, 0.6078], ["N", 0.6624, 0.1676, 0.6083], ["N", 0.8333, 0.4999, 0.6079], ["N", 0.9945, 0.8308, 0.6065], ["N", 0.0022, 0.3331, 0.6074], ["Ga", 0.1646, 0.6658, 0.5631], ["Ga", 0.3334, 0.9987, 0.5623], ["Ga", 0.1678, 0.1665, 0.5642], ["Ga", 0.3333, 0.4994, 0.563], ["Ga", 0.501, 0.8353, 0.564], ["Ga", 0.5003, 0.3345, 0.5638], ["Ga", 0.6657, 0.667, 0.5637], ["Ga", 0.8338, 0.0008, 0.564], ["Ga", 0.6651, 0.1664, 0.5646], ["Ga", 0.8336, 0.5001, 0.5645], ["Ga", 0.9989, 0.8328, 0.5635], ["Ga", 0.0005, 0.3337, 0.5639], ["N", 0.0, 0.5, 0.5494], ["N", 0.1667, 0.8333, 0.5494], ["N", 0.0, 0.0, 0.5494], ["N", 0.1667, 0.3333, 0.5494], ["N", 0.3333, 0.6667, 0.5494], ["N", 0.3333, 0.1667, 0.5494], ["N", 0.5, 0.5, 0.5494], ["N", 0.6667, 0.8333, 0.5494], ["N", 0.5, 0.0, 0.5494], ["N", 0.6667, 0.3333, 0.5494], ["N", 0.8333, 0.6667, 0.5494], ["N", 0.8333, 0.1667, 0.5494], ["Ga", 0.0, 0.5, 0.5061], ["Ga", 0.1667, 0.8333, 0.5061], ["Ga", 0.0, 0.0, 0.5061], ["Ga", 0.1667, 0.3333, 0.5061], ["Ga", 0.3333, 0.6667, 0.5061], ["Ga", 0.3333, 0.1667, 0.5061], ["Ga", 0.5, 0.5, 0.5061], ["Ga", 0.6667, 0.8333, 0.5061], ["Ga", 0.5, 0.0, 0.5061], ["Ga", 0.6667, 0.3333, 0.5061], ["Ga", 0.8333, 0.6667, 0.5061], ["Ga", 0.8333, 0.1667, 0.5061], ["N", 0.1667, 0.6667, 0.4919], ["N", 0.3333, 1.0, 0.4919], ["N", 0.1667, 0.1667, 0.4919], ["N", 0.3333, 0.5, 0.4919], ["N", 0.5, 0.8333, 0.4919], ["N", 0.5, 0.3333, 0.4919], ["N", 0.6667, 0.6667, 0.4919], ["N", 0.8333, 1.0, 0.4919], ["N", 0.6667, 0.1667, 0.4919], ["N", 0.8333, 0.5, 0.4919], ["N", 0.0, 0.8333, 0.4919], ["N", 1.0, 0.3333, 0.4919], ["Ga", 0.1667, 0.6667, 0.4486], ["Ga", 0.3333, 1.0, 0.4486], ["Ga", 0.1667, 0.1667, 0.4486], ["Ga", 0.3333, 0.5, 0.4486], ["Ga", 0.5, 0.8333, 0.4486], ["Ga", 0.5, 0.3333, 0.4486], ["Ga", 0.6667, 0.6667, 0.4486], ["Ga", 0.8333, 1.0, 0.4486], ["Ga", 0.6667, 0.1667, 0.4486], ["Ga", 0.8333, 0.5, 0.4486], ["Ga", 0.0, 0.8333, 0.4486], ["Ga", 1.0, 0.3333, 0.4486], ["N", 0.0, 0.5, 0.4344], ["N", 0.1667, 0.8333, 0.4344], ["N", 0.0, 0.0, 0.4344], ["N", 0.1667, 0.3333, 0.4344], ["N", 0.3333, 0.6667, 0.4344], ["N", 0.3333, 0.1667, 0.4344], ["N", 0.5, 0.5, 0.4344], ["N", 0.6667, 0.8333, 0.4344], ["N", 0.5, 0.0, 0.4344], ["N", 0.6667, 0.3333, 0.4344], ["N", 0.8333, 0.6667, 0.4344], ["N", 0.8333, 0.1667, 0.4344], ["Ga", 0.0, 0.5, 0.3911], ["Ga", 0.1667, 0.8333, 0.3911], ["Ga", 0.0, 0.0, 0.3911], ["Ga", 0.1667, 0.3333, 0.3911], ["Ga", 0.3333, 0.6667, 0.3911], ["Ga", 0.3333, 0.1667, 0.3911], ["Ga", 0.5, 0.5, 0.3911], ["Ga", 0.6667, 0.8333, 0.3911], ["Ga", 0.5, 0.0, 0.3911], ["Ga", 0.6667, 0.3333, 0.3911], ["Ga", 0.8333, 0.6667, 0.3911], ["Ga", 0.8333, 0.1667, 0.3911], ["N", 0.1667, 0.6667, 0.3769], ["N", 0.3333, 1.0, 0.3769], ["N", 0.1667, 0.1667, 0.3769], ["N", 0.3333, 0.5, 0.3769], ["N", 0.5, 0.8333, 0.3769], ["N", 0.5, 0.3333, 0.3769], ["N", 0.6667, 0.6667, 0.3769], ["N", 0.8333, 1.0, 0.3769], ["N", 0.6667, 0.1667, 0.3769], ["N", 0.8333, 0.5, 0.3769], ["N", 0.0, 0.8333, 0.3769], ["N", 1.0, 0.3333, 0.3769], ["H", 0.3333, 1.0, 0.3543], ["H", 0.1667, 0.1667, 0.3543], ["H", 0.3333, 0.5, 0.3543], ["H", 0.5, 0.8333, 0.3543], ["H", 0.6667, 0.6667, 0.3543], ["H", 0.6667, 0.1667, 0.3543], ["H", 0.8333, 0.5, 0.3543], ["H", 0.0, 0.8333, 0.3543], ["H", 1.0, 0.3333, 0.3543], ["Ga", 0.0019, 0.4978, 0.0006], ["Ga", 0.1692, 0.8344, 0.0069], ["Ga", 0.0033, 0.0041, 0.9985], ["Ga", 0.1674, 0.3361, 0.001], ["Ga", 0.3397, 0.6702, 0.0007], ["Ga", 0.3378, 0.1679, 0.9975], ["Ga", 0.5002, 0.5003, 0.001], ["Ga", 0.6772, 0.8342, 0.9978], ["Ga", 0.5029, 0.0008, 0.0006], ["Ga", 0.6676, 0.3337, 0.0012], ["Ga", 0.8338, 0.6621, 0.9984], ["Ga", 0.8286, 0.1608, 0.9984], ["N", 0.1702, 0.6678, 0.015], ["N", 0.3343, 0.0023, 0.0149], ["N", 0.1719, 0.17, 0.0132], ["N", 0.3341, 0.5019, 0.0152], ["N", 0.5085, 0.8342, 0.0132], ["N", 0.5001, 0.333, 0.0143], ["N", 0.6718, 0.6674, 0.0136], ["N", 0.8375, 0.0006, 0.0142], ["N", 0.6679, 0.1681, 0.0146], ["N", 0.8375, 0.5007, 0.0143], ["N", 0.9991, 0.832, 0.013], ["N", 0.9961, 0.3278, 0.0141], ["Ga", 0.1671, 0.6654, 0.0583], ["Ga", 0.3351, 0.0025, 0.0581], ["Ga", 0.1678, 0.1672, 0.0566], ["Ga", 0.3334, 0.4999, 0.0578], ["Ga", 0.5021, 0.8335, 0.0568], ["Ga", 0.4995, 0.333, 0.0572], ["Ga", 0.6675, 0.6675, 0.0569], ["Ga", 0.8337, 0.0004, 0.0569], ["Ga", 0.6677, 0.1673, 0.0574], ["Ga", 0.8338, 0.5003, 0.0573], ["Ga", 0.9977, 0.8331, 0.0574], ["Ga", 0.9986, 0.3314, 0.0571], ["N", 0.0, 0.5, 0.0717], ["N", 0.1667, 0.8333, 0.0717], ["N", 0.0, 0.0, 0.0717], ["N", 0.1667, 0.3333, 0.0717], ["N", 0.3333, 0.6667, 0.0717], ["N", 0.3333, 0.1667, 0.0717], ["N", 0.5, 0.5, 0.0717], ["N", 0.6667, 0.8333, 0.0717], ["N", 0.5, 0.0, 0.0717], ["N", 0.6667, 0.3333, 0.0717], ["N", 0.8333, 0.6667, 0.0717], ["N", 0.8333, 0.1667, 0.0717], ["Ga", 0.0, 0.5, 0.115], ["Ga", 0.1667, 0.8333, 0.115], ["Ga", 0.0, 0.0, 0.115], ["Ga", 0.1667, 0.3333, 0.115], ["Ga", 0.3333, 0.6667, 0.115], ["Ga", 0.3333, 0.1667, 0.115], ["Ga", 0.5, 0.5, 0.115], ["Ga", 0.6667, 0.8333, 0.115], ["Ga", 0.5, 0.0, 0.115], ["Ga", 0.6667, 0.3333, 0.115], ["Ga", 0.8333, 0.6667, 0.115], ["Ga", 0.8333, 0.1667, 0.115], ["N", 0.1667, 0.6667, 0.1291], ["N", 0.3333, 1.0, 0.1291], ["N", 0.1667, 0.1667, 0.1291], ["N", 0.3333, 0.5, 0.1291], ["N", 0.5, 0.8333, 0.1291], ["N", 0.5, 0.3333, 0.1291], ["N", 0.6667, 0.6667, 0.1291], ["N", 0.8333, 1.0, 0.1291], ["N", 0.6667, 0.1667, 0.1291], ["N", 0.8333, 0.5, 0.1291], ["N", 0.0, 0.8333, 0.1291], ["N", 1.0, 0.3333, 0.1291], ["Ga", 0.1667, 0.6667, 0.1725], ["Ga", 0.3333, 1.0, 0.1725], ["Ga", 0.1667, 0.1667, 0.1725], ["Ga", 0.3333, 0.5, 0.1725], ["Ga", 0.5, 0.8333, 0.1725], ["Ga", 0.5, 0.3333, 0.1725], ["Ga", 0.6667, 0.6667, 0.1725], ["Ga", 0.8333, 1.0, 0.1725], ["Ga", 0.6667, 0.1667, 0.1725], ["Ga", 0.8333, 0.5, 0.1725], ["Ga", 0.0, 0.8333, 0.1725], ["Ga", 1.0, 0.3333, 0.1725], ["N", 0.0, 0.5, 0.1866], ["N", 0.1667, 0.8333, 0.1866], ["N", 0.0, 0.0, 0.1866], ["N", 0.1667, 0.3333, 0.1866], ["N", 0.3333, 0.6667, 0.1866], ["N", 0.3333, 0.1667, 0.1866], ["N", 0.5, 0.5, 0.1866], ["N", 0.6667, 0.8333, 0.1866], ["N", 0.5, 0.0, 0.1866], ["N", 0.6667, 0.3333, 0.1866], ["N", 0.8333, 0.6667, 0.1866], ["N", 0.8333, 0.1667, 0.1866], ["Ga", 0.0, 0.5, 0.2299], ["Ga", 0.1667, 0.8333, 0.2299], ["Ga", 0.0, 0.0, 0.2299], ["Ga", 0.1667, 0.3333, 0.2299], ["Ga", 0.3333, 0.6667, 0.2299], ["Ga", 0.3333, 0.1667, 0.2299], ["Ga", 0.5, 0.5, 0.2299], ["Ga", 0.6667, 0.8333, 0.2299], ["Ga", 0.5, 0.0, 0.2299], ["Ga", 0.6667, 0.3333, 0.2299], ["Ga", 0.8333, 0.6667, 0.2299], ["Ga", 0.8333, 0.1667, 0.2299], ["N", 0.1667, 0.6667, 0.2441], ["N", 0.3333, 1.0, 0.2441], ["N", 0.1667, 0.1667, 0.2441], ["N", 0.3333, 0.5, 0.2441], ["N", 0.5, 0.8333, 0.2441], ["N", 0.5, 0.3333, 0.2441], ["N", 0.6667, 0.6667, 0.2441], ["N", 0.8333, 1.0, 0.2441], ["N", 0.6667, 0.1667, 0.2441], ["N", 0.8333, 0.5, 0.2441], ["N", 0.0, 0.8333, 0.2441], ["N", 1.0, 0.3333, 0.2441], ["H", 0.3333, 1.0, 0.2667], ["H", 0.1667, 0.1667, 0.2667], ["H", 0.3333, 0.5, 0.2667], ["H", 0.5, 0.8333, 0.2667], ["H", 0.6667, 0.6667, 0.2667], ["H", 0.6667, 0.1667, 0.2667], ["H", 0.8333, 0.5, 0.2667], ["H", 0.0, 0.8333, 0.2667], ["H", 1.0, 0.3333, 0.2667], ["Sc", 0.9227, 0.8677, 0.9238], ["Si", 0.9312, 0.8311, 0.7307], ["O", 0.5769, 0.3627, 0.7607], ["O", 0.762, 0.7221, 0.7312], ["Sc", 0.1911, 0.1908, 0.9349], ["Si", 0.0846, 0.7032, 0.7613], ["O", 0.1717, 0.3613, 0.9596], ["O", 0.5286, 0.2218, 0.7074], ["O", 0.7841, 0.1214, 0.959], ["Si", 0.3136, 0.5128, 0.6725], ["O", 0.8657, 0.2434, 0.8942], ["Si", 0.7797, 0.3257, 0.8923], ["O", 0.8506, 0.9232, 0.8094], ["O", 0.381, 0.7002, 0.8153], ["O", 0.3437, 0.1671, 0.9566], ["O", 0.7672, 0.3331, 0.7943], ["O", 0.3289, 0.8023, 0.7113], ["O", 0.8354, 0.641, 0.9568], ["Si", 0.2214, 0.9032, 0.8312], ["O", 0.9382, 0.0902, 0.8579], ["Sc", 0.406, 0.0436, 0.6912], ["O", 0.5884, 0.3977, 0.8202], ["O", 0.4901, 0.6337, 0.9099], ["O", 0.4425, 0.4827, 0.8585], ["O", 0.8018, 0.6883, 0.6602], ["O", 0.6281, 0.0088, 0.7109], ["O", 0.0952, 0.8962, 0.8134], ["O", 0.2905, 0.6333, 0.6567], ["O", 0.0316, 0.6066, 0.7899], ["Si", 0.8301, 0.2255, 0.7867], ["O", 0.8388, 0.1981, 0.6615], ["O", 0.61, 0.6497, 0.8203], ["O", 0.0036, 0.4797, 0.6655], ["O", 0.2221, 0.0488, 0.698], ["Sc", 0.2672, 0.4451, 0.8843], ["O", 0.831, 0.4206, 0.8623], ["O", 0.8425, 0.4671, 0.9153], ["O", 0.3881, 0.7211, 0.8727], ["O", 0.9862, 0.3243, 0.7753], ["Si", 0.7314, 0.9852, 0.9382], ["O", 0.8135, 0.1447, 0.8172], ["O", 0.8949, 0.6495, 0.8378], ["Sc", 0.1223, 0.4248, 0.7437], ["O", 0.4256, 0.1243, 0.6514], ["O", 0.4793, 0.996, 0.9619], ["Si", 0.8149, 0.0109, 0.8328], ["O", 0.2012, 0.5384, 0.9134], ["O", 0.6677, 0.3519, 0.9609], ["O", 0.3846, 0.4334, 0.7999], ["O", 0.3079, 0.6054, 0.7562], ["Si", 0.3896, 0.7078, 0.7275], ["Sc", 0.9905, 0.5347, 0.8308], ["Sc", 0.3975, 0.7668, 0.9176], ["O", 0.1627, 0.5081, 0.8488], ["O", 0.0268, 0.0129, 0.9588], ["Sc", 0.0987, 0.1673, 0.706], ["O", 0.9675, 0.9889, 0.7263], ["O", 0.4706, 0.5361, 0.6632], ["O", 0.9865, 0.7821, 0.7592], ["O", 0.1876, 0.7417, 0.8401], ["Si", 0.6745, 0.4069, 0.7904], ["O", 0.0092, 0.3001, 0.7071], ["O", 0.2366, 0.8406, 0.7635], ["Si", 0.7457, 0.4876, 0.9401], ["O", 0.1628, 0.8345, 0.6609], ["O", 0.0282, 0.9962, 0.6619], ["Si", 0.2874, 0.6702, 0.8438], ["O", 0.2754, 0.5452, 0.7057], ["O", 0.0048, 0.7939, 0.703], ["O", 0.74, 0.1043, 0.7624], ["O", 0.1323, 0.0161, 0.9097], ["O", 0.803, 0.348, 0.7048], ["O", 0.2106, 0.2967, 0.7372], ["Si", 0.3421, 0.9984, 0.7753], ["Sc", 0.5975, 0.7277, 0.8675], ["O", 0.1051, 0.2515, 0.8987], ["Si", 0.5021, 0.4826, 0.826], ["Sc", 0.3653, 0.315, 0.7634], ["Si", 0.9113, 0.327, 0.6842], ["O", 0.6732, 0.9107, 0.8504], ["O", 0.0284, 0.7664, 0.8994], ["Sc", 0.471, 0.1077, 0.9315], ["O", 0.7785, 0.752, 0.8888], ["O", 0.5187, 0.7429, 0.7023], ["Sc", 0.8983, 0.776, 0.8054], ["O", 0.5239, 0.8276, 0.7533], ["O", 0.4926, 0.9398, 0.6635], ["Si", 0.6606, 0.5457, 0.746], ["O", 0.5017, 0.5217, 0.9619], ["O", 0.3044, 0.1184, 0.7694], ["O", 0.3573, 0.3677, 0.9152], ["O", 0.3082, 0.9078, 0.9136], ["Si", 0.1714, 0.5053, 0.948], ["O", 0.5173, 0.5494, 0.7495], ["O", 0.5919, 0.9264, 0.9186], ["Si", 0.099, 0.92, 0.6797], ["Si", 0.4966, 0.5072, 0.9269], ["Si", 0.6647, 0.3555, 0.6953], ["Sc", 0.8468, 0.6191, 0.8799], ["Si", 0.5827, 0.894, 0.684], ["O", 0.0347, 0.5022, 0.9611], ["Si", 0.9427, 0.1546, 0.8898], ["O", 0.2417, 0.9724, 0.8634], ["O", 0.0724, 0.6059, 0.7324], ["O", 0.6201, 0.2258, 0.9015], ["Si", 0.5965, 0.9966, 0.7468], ["O", 0.3622, 0.9826, 0.8109], ["O", 0.2044, 0.351, 0.6626], ["Sc", 0.4739, 0.6573, 0.7852], ["O", 0.7258, 0.8554, 0.9575], ["O", 0.6846, 0.8624, 0.6632], ["O", 0.6374, 0.501, 0.9171], ["O", 0.3127, 0.6521, 0.9602], ["Sc", 0.6633, 0.6653, 0.6864], ["O", 0.8644, 0.0229, 0.9141], ["O", 0.4838, 0.0414, 0.756], ["O", 0.6728, 0.4947, 0.7117], ["Sc", 0.151, 0.6672, 0.6905], ["O", 0.759, 0.5727, 0.7772], ["O", 0.671, 0.3885, 0.6608], ["Si", 0.1806, 0.9104, 0.896]]}, "definitions": "The barrier for holes is the channel's valence edge less the insulator's, and that for electrons is the insulator's conduction edge less the channel's. By our own rule, the glass's valence edge passes over one filled level for every 20 anions, which in oxides usually puts it 0.2 to 0.7 eV under the highest, and with nitrogen can put it further. Its conduction edge passes over up to as many empty levels that are spread over fewer than ten atoms.", "run_times": ["r²SCAN and HSE06 on the channel's crystal (4 atoms): 11 s on 16 vCPUs (Intel Xeon).", "melt, quench and vibrations of the glass with PET-MAD, 6 runs (112 atoms): 978 to 3,005 s each on 4 vCPUs (AMD EPYC, Intel Xeon).", "r²SCAN relaxation of the glass in the DFT code, 6 runs (112 atoms): 117 to 459 s each on 16 vCPUs (AMD EPYC).", "levels of the glass in the DFT code, once with HSE06 and twice with dielectric-dependent PBE0, 6 runs (112 atoms): 226 to 379 s each on 16 vCPUs (AMD EPYC, Intel Xeon).", "melt and quench of the insulator on the channel with PET-MAD, 10 runs (289 atoms): 1,068 to 1,931 s each on 16 vCPUs (AMD EPYC, Intel Xeon).", "r²SCAN relaxation of the stack in the DFT code, 10 runs (379 atoms): 428 to 923 s each on 16 vCPUs (AMD EPYC, Intel Xeon)."]}